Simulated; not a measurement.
{"subject": "Segregation of B as an interstitial to the coincidence interface of Al3Sc(111) with N-terminated TiN(111)", "series": ["Guests as interstitials at the coincidence interface of Al3Sc(111) with N-terminated TiN(111), in which the guest changes", "B as an interstitial at the interfaces of Al3Sc (L12), in which the other material or the faces that meet changes"], "method": "Plane-wave PAW r²SCAN, at a cutoff of 510 eV, with no spin–orbit coupling, zero-point energy or entropy. The periodic cell has 156 sites and one guest for every 0.87 nm² of the interface, 10.0 Å from its images. Its size is fixed, and its second interface, whose atoms are held, is 13.0 Å away across the Al3Sc. The learned potential PET-MAD proposed forms at the interface from 58 starts, and from more in a second search. r²SCAN relaxed 4 of those forms, mostly the likeliest to be lowest. The perfect crystal, in a cell of 108 sites, was searched likewise. Throughout, the perfect crystal included, the guest is an added atom. It may prefer another sort of site, which isn't compared here. A guest beside a vacancy wasn't tried, and a large one may lie lower there. Nor was it tried on the sites of the TiN or inside that, where it may lie lower. Relaxations ran to 0.015 eV/Å, looser than the program's default, on 4 k-points with a Gaussian smearing of 0.25 eV. Each energy is a single point on 27 k-points, at a smearing of 0.15 eV, with a search for lower electronic states, extrapolated to no smearing. In those the program solves a few k-points and interpolates to the rest, which isn't its default, and the search's trials take a coarser mesh. The other cells' meshes are about as dense. The other methods are such single points on r²SCAN's lowest structures, scaled to their own volume of Al3Sc: PBEsol (480 eV, lengths × 0.9961) and RPBE (480 eV, lengths × 1.0128). Neighbours are an element's atoms up to 1.25 times as far as its nearest. A Bader charge is left out where the program warned that the basins are ill-defined. A segregation energy is a form's energy less that of the guest's lowest form in the perfect crystal, so a negative one means that the interface binds it. Whether the guest would dissolve or precipitate isn't tested.", "known_errors": "In our tests on 6 cases at interfaces, twice the area moved the lowest segregation energy by 0.04 eV on average (8% of the mean size, and at most 0.11 eV), and the change in the work of separation by 0.07 eV on average (8% of the mean size, and at most 0.18 eV). Harder searches on other potentials found a form over 0.05 eV lower, in the bulk or at the interface, in none of 20 random cases, and on the faces in 4 of 20. None of those tests had a compound wire or SiO2. An added guest in a conducting compound has many forms. ", "lab_check": "Too few measurements could be compared to pass or fail our segregation energies at interfaces. Against the only one, a loosely measured enthalpy at Al's interface with Al₂O₃, r²SCAN bound the guest too weakly, by 57% of the measured size.", "clean_interface": {"method": "r²SCAN", "surface_cells_of_wire_and_partner": [1, 4], "angle_between_their_shortest_lattice_vectors_deg": 0.0, "wire_strain_percent": 0, "partner_principal_strains_percent": [-3.4, -3.4], "wire_thickness_A": 13.0, "partner_thickness_A": 8.8, "wire_atoms_in_a_full_layer": 12, "wire_atoms_added_at_the_interface": 0, "wires_outer_layers": [{"atoms": 12, "spacing_from_the_partners_first_layer_A": 1.15}], "pairs_across_the_interface": {"Al-N": {"shortest_A": 1.98, "within_2.3_A": {"pairs_per_nm2": 31.1, "mean_A": 1.98}}, "Al-Ti": {"shortest_A": 2.95, "within_3.37_A": {"pairs_per_nm2": 31.1, "mean_A": 2.96}}, "Sc-N": {"shortest_A": 2.16, "within_2.89_A": {"pairs_per_nm2": 10.4, "mean_A": 2.16}}, "Sc-Ti": {"shortest_A": 3.1, "within_3.96_A": {"pairs_per_nm2": 10.4, "mean_A": 3.1}}}, "work_of_separation_J_m2": 4.72, "work_of_parting_one_layer_within_the_wire_J_m2": 2.67, "found_by": "learned potentials' searches over translations and the number of the wire's formula units, with the lowest forms relaxed in r²SCAN. The orientation and termination were chosen, and the interface was kept sharp."}, "in_the_perfect_crystal": [{"form": "interstitial", "r²SCAN": {"nearest_site_of_the_clean_cell_A": 2.04, "guest_to_neighbours_A": {"Al": [2.08, 2.08, 2.08, 2.08], "Sc": [2.21, 2.21]}, "guest_Voronoi_volume_A3": 9.5, "largest_move_of_the_host_A": 0.17, "guest_Bader_charge_e": -3.5}}, {"form": "interstitial", "r²SCAN": {"nearest_site_of_the_clean_cell_A": 1.1, "guest_to_neighbours_A": {"Al": [2.02, 2.24, 2.25, 2.25, 2.25]}, "guest_Voronoi_volume_A3": 11.6, "largest_move_of_the_host_A": 0.92, "above_the_lowest_eV": 0.64}}], "at_the_interface": [{"form": "interstitial, 4.2 Å from the plane", "such_places_per_nm2": 10.37, "r²SCAN": {"nearest_site_of_the_clean_cell_A": 2.03, "guest_to_neighbours_A": {"Al": [2.07, 2.07, 2.07, 2.07], "Sc": [2.21, 2.22]}, "guest_Voronoi_volume_A3": 9.5, "largest_move_of_the_host_A": 0.17, "guest_Bader_charge_e": -3.48, "segregation_energy_eV": -0.04}}, {"form": "interstitial, 1.9 Å from the plane", "such_places_per_nm2": 10.37, "r²SCAN": {"nearest_site_of_the_clean_cell_A": 1.89, "guest_to_neighbours_A": {"Al": [2.08, 2.09, 2.09, 2.09], "Sc": [2.19, 2.24], "N": [2.62]}, "guest_Voronoi_volume_A3": 9.6, "largest_move_of_the_host_A": 0.3, "guest_Bader_charge_e": -3.39, "segregation_energy_eV": 0.12}}, {"form": "interstitial, 2.2 Å from the plane", "such_places_per_nm2": 10.37, "r²SCAN": {"nearest_site_of_the_clean_cell_A": 1.1, "guest_to_neighbours_A": {"Al": [2.04, 2.22, 2.22, 2.31, 2.31], "Sc": [2.67, 3.01, 3.02, 3.18]}, "guest_Voronoi_volume_A3": 11.7, "largest_move_of_the_host_A": 0.96, "segregation_energy_eV": 0.15}}, {"form": "interstitial, 3.6 Å from the plane", "such_places_per_nm2": 10.37, "r²SCAN": {"nearest_site_of_the_clean_cell_A": 1.1, "guest_to_neighbours_A": {"Al": [2.04, 2.26, 2.27, 2.27, 2.27]}, "guest_Voronoi_volume_A3": 11.7, "largest_move_of_the_host_A": 0.94, "segregation_energy_eV": 0.21}}], "lowest_form": {"segregation_energy_eV": {"r²SCAN": -0.04, "PBEsol": -0.03, "RPBE": -0.04}, "agreement": "In r²SCAN, PBEsol and RPBE the value is within 0.05 eV of zero."}, "cohesion": {"method": "The cell is parted between its two materials by 13 Å of vacuum, with a dipole correction, and relaxed. The change in the work of separation is the guest's energy on the faces less that in its lowest form at the interface (Rice and Wang's measure), so a positive one strengthens it and a negative one embrittles it. This is ideal brittle parting, with no plasticity, and it matters only as far as the guest gathers there. r²SCAN relaxed 4 of the potential's forms on the faces. The two materials stay joined at the cell's second interface.", "lab_check": "This sort missed its lab check, of the sign of a guest's effect on adhesion. With the guest in the lowest form that counted on either face, r²SCAN (in some cases r²SCAN+rVV10) had the right sign in 12 of 13 cases where it lowers a measured adhesion, and in 6 of 11 where it raises one (3 of 11 before we found values on oxides' faces unsound, and stopped counting them). With the guest kept on the wire's face those were 9 of 13 and 9 of 11. Most of the measurements are loose, and a bare face can be far more reactive than a real one.", "doubts": ["Some of these results are doubtful; see the notes after them."], "with_the_guest_on_the_face_of_the_wire": {"form": "added, 0.3 Å beyond the outermost plane of the face of Al3Sc", "r²SCAN": {"guest_to_neighbours_A": {"Al": [2.08, 2.08, 2.08], "Sc": [2.65, 3.25, 3.26, 3.26]}, "largest_move_of_the_host_A": 0.37, "guest_Bader_charge_e": -2.51, "change_in_work_function_eV": -0.01, "segregation_energy_eV": -1.05}, "change_in_work_of_separation_eV_per_guest": {"r²SCAN": -1.02, "PBEsol": -0.78, "RPBE": -0.75}, "at_this_coverage": {"r²SCAN": {"J_m2": -0.19, "percent_of_the_clean_work": -4.0}}, "agreement": "The methods agree on the sign. In r²SCAN, PBEsol and RPBE it lowers the work of this parting, which isn't the easiest. They span 0.27 eV, or 26% of the largest."}, "with_the_guest_on_the_face_of_the_other_material": {"form": "added, 0.4 Å beyond the outermost plane of the face of TiN", "r²SCAN": {"guest_to_neighbours_A": {"N": [1.48, 1.48, 1.48]}, "largest_move_of_the_host_A": 0.28, "guest_Bader_charge_e": 2.21, "change_in_work_function_eV": -1.0, "segregation_energy_eV": -4.08}, "change_in_work_of_separation_eV_per_guest": {"r²SCAN": -4.04, "PBEsol": -4.49, "RPBE": -3.66}, "at_this_coverage": {"r²SCAN": {"J_m2": -0.75, "percent_of_the_clean_work": -15.8}}, "agreement": "The methods agree on the sign. In r²SCAN, PBEsol and RPBE it lowers the work of separation of the interface. They span 0.83 eV, or 18% of the largest."}, "notes_on_the_results": {"doubts": ["The clean Al3Sc parts more easily within itself, so this isn't where the joint would break, and its own atoms may also gain by staying on the other face."]}}, "structure": {"about": "The lowest form at the interface, relaxed in r²SCAN, in Å, from the guest outwards. The interface is normal to z.", "cell": [[8.669, 5.005, 0.0], [-8.669, 5.005, 0.0], [2.89, -1.668, 21.847]], "atoms": "B 0.00 0.00 0.00; Al -1.45 0.85 -1.20; Al 0.01 -1.68 -1.20; Al 0.01 1.67 1.23; Al 1.45 -0.83 1.23; Sc 1.57 0.91 -1.26; Sc -1.56 -0.90 1.29; Al -2.90 -1.68 -1.18; Al 0.03 0.02 -3.58; Al 2.92 1.69 1.20; Al -2.94 1.67 1.23; Al 0.04 3.39 -1.21; Al 2.96 -1.66 -1.21; Al -0.02 -3.38 1.23; Al -0.03 -0.02 3.68; Sc -1.44 2.50 3.48; Sc 1.44 -2.50 3.48; Al -2.85 -0.01 -3.53; Al -2.85 3.33 -1.16; Al -1.43 -2.47 -3.53; Sc -4.32 0.84 -1.15; Sc -1.43 -4.16 -1.15; Al 2.87 -3.33 1.18; Sc 1.44 4.16 1.21; Sc 4.33 -0.84 1.21; Sc -1.41 2.52 -3.56; Sc 1.48 -2.49 -3.56; Al -4.38 -0.82 1.20; Al 4.39 0.83 -1.18; Al 1.47 2.55 -3.58; Al 2.94 -0.01 -3.58; Al -2.85 -0.02 3.70; Al -1.44 -2.46 3.70; Al 1.45 2.55 3.66; Al 2.93 -0.02 3.66; N 1.46 0.84 4.67; N -1.44 0.80 4.82; N -0.02 -1.65 4.82; N -2.85 -1.65 4.83; N 0.04 3.36 4.80; N 2.93 -1.65 4.80; Sc -4.31 -2.49 3.48; Al -5.75 -1.62 -1.18; Al -4.29 2.50 -3.53; Al 5.77 1.62 1.20; Sc -4.33 -2.50 -3.55; Sc -1.43 -0.83 -5.92; Al 0.01 1.69 -5.91; Al 1.47 -0.84 -5.91; Al 4.34 -2.44 3.66; Al 0.05 -5.03 3.66; Ti 0.01 1.68 6.10; Ti 1.46 -0.84 6.10; Ti -1.44 -0.83 6.14; N -4.33 0.84 4.67; N -1.44 -4.17 4.67; N 4.34 0.80 4.80; N 1.45 -4.21 4.80; Al -5.76 0.02 -3.54; Al -2.86 1.68 -5.90; Al 0.03 -3.32 -5.90; Al 5.81 0.01 -3.54; Al 5.74 -0.02 3.66; Al 2.92 1.69 -5.91; Al -5.82 -0.03 3.66; Ti -2.88 1.68 6.10; Ti 0.02 -3.34 6.10; Ti 2.91 1.68 6.10; N 0.02 0.01 7.34; Al -7.21 0.87 -1.16; Al -4.31 -0.84 -5.90; Al -2.88 -3.32 -5.90; Al -1.42 4.17 -5.90; Al 7.22 -0.86 1.18; Sc 4.36 -0.83 -5.92; Ti 2.89 -3.33 6.10; Ti -4.33 -0.84 6.11; Ti -2.89 -3.33 6.11; Ti 4.34 -0.83 6.13; N 5.75 -1.65 4.80; N -5.80 -1.65 4.80; N -1.43 2.51 7.32; N 1.46 -2.50 7.32; N -2.88 0.01 7.34; N 1.46 2.50 7.34; N -1.43 -2.51 7.34; N 2.89 0.01 7.34; Sc 1.46 0.84 -8.17; Al -5.76 1.68 -5.90; Al -1.43 0.79 -8.36; Al -0.03 -1.64 -8.36; Ti -1.43 0.84 8.58; Ti 0.01 -1.66 8.58; Ti 1.46 0.84 8.58; N -4.32 -2.50 7.32; N 0.00 -5.00 7.34; N 4.34 -2.51 7.34; Al -2.83 -1.64 -8.36; Al 0.06 3.37 -8.36; Al 2.95 -1.64 -8.36; Ti -2.88 -1.66 8.58; Ti 0.01 3.34 8.58; Ti 2.90 -1.67 8.58; Sc -4.32 0.84 -8.17; Sc -1.43 -4.17 -8.17; N -5.76 0.01 7.34; Al -8.65 0.03 -3.53; N 5.80 0.00 7.34; Sc -7.21 -0.81 -5.92; Al 4.35 0.79 -8.36; Al -2.92 3.37 -8.36; N -0.02 -0.01 -9.49; Ti 7.23 -0.84 6.10; Ti -7.21 -0.83 6.13; Ti -4.32 0.84 8.58; Ti -1.43 -4.17 8.58; Ti 1.46 -4.17 8.58; Ti 4.35 0.84 8.58; N -1.43 2.51 -9.35; N 1.46 -2.50 -9.35; N -2.84 -0.01 -9.49; N -1.43 -2.46 -9.49; N 1.46 2.54 -9.49; N 2.93 -0.01 -9.49; N 0.02 1.67 9.82; N 1.46 -0.82 9.82; N -1.43 -0.83 9.84; Al -5.81 -1.64 -8.36; N -2.88 1.67 9.82; N 0.01 -3.34 9.82; N 2.90 1.67 9.82; Ti -5.77 -1.67 8.58; Ti 5.79 -1.66 8.58; N -4.32 -2.50 -9.35; N -4.32 2.54 -9.49; N -4.32 -0.82 9.82; N -2.87 -3.34 9.82; N 2.91 -3.34 9.82; N 4.35 -0.83 9.84; Ti 0.02 1.67 -10.79; Ti 1.46 -0.82 -10.79; Ti -1.43 -0.83 -10.83; Al -7.21 0.79 -8.36; N 5.76 -0.01 -9.49; N -5.80 -0.01 -9.49; Ti -2.88 1.67 -10.79; Ti 0.01 -3.34 -10.79; Ti 2.90 1.67 -10.79; Ti -4.32 -0.82 -10.79; Ti -2.87 -3.34 -10.79; Ti -1.43 4.18 -10.79; Ti 4.35 -0.83 -10.83; N -7.21 -0.83 9.84; N 7.24 -0.82 9.82; Ti -5.76 1.67 -10.79; N -8.62 -0.01 -9.49; Ti -7.21 -0.83 -10.83"}, "run_times": ["relaxations with the learned potential PET-MAD, which propose the guest's sites, 4 runs (108 to 156 atoms): 144 to 426 s each on 16 vCPUs (AMD EPYC, Intel Xeon).", "r²SCAN relaxation, 20 runs (108 to 157 atoms): 79 to 1,143 s each on 8 vCPUs (AMD EPYC, Intel Xeon).", "r²SCAN single point, with a search for lower electronic states, in the DFT code, 3 runs (108 to 109 atoms): 355 to 1,056 s each on 8 vCPUs (AMD EPYC, Intel Xeon).", "PBEsol stresses of the perfect crystal, for its lattice, in the DFT code (4 atoms): 5 s on 16 vCPUs (AMD EPYC).", "PBEsol single point, with a search for lower electronic states, in the DFT code, 2 runs (108 to 109 atoms): 137 to 221 s each on 8 vCPUs (AMD EPYC, Intel Xeon).", "RPBE stresses of the perfect crystal, for its lattice, in the DFT code (4 atoms): 5 s on 16 vCPUs (AMD EPYC).", "RPBE single point, with a search for lower electronic states, in the DFT code, 2 runs (108 to 109 atoms): 166 to 266 s each on 8 vCPUs (AMD EPYC, Intel Xeon).", "r²SCAN single point, with a search for lower electronic states, in the DFT code, 7 runs (156 to 157 atoms): 418 to 1,343 s each on 16 vCPUs (AMD EPYC, Intel Xeon).", "r²SCAN single point, with a search for lower electronic states, in the DFT code, 2 runs (157 atoms): 35 to 57 s each on one H100.", "PBEsol single point, with a search for lower electronic states, in the DFT code, 4 runs (157 atoms): 20 to 29 s each on one H100.", "PBEsol single point, with a search for lower electronic states, in the DFT code, 2 runs (156 atoms): 19 to 27 s each on one H200.", "RPBE single point, with a search for lower electronic states, in the DFT code, 4 runs (157 atoms): 20 to 42 s each on one H100.", "RPBE single point, with a search for lower electronic states, in the DFT code, 2 runs (156 atoms): 25 to 43 s each on one H200."]}